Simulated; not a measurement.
{"formula": "YMgNi", "space_group": "P-62m", "property": "orbital make-up of the electronic states", "method": {"name": "r²SCAN, with Löwdin's projections of the states", "program": "our DFT code", "known_error": "In our tests on 61 crystals, our DFT code and VASP agreed within 0.05 eV on a centre and 1 point on a share nine times in ten, but another choice of orbitals often changes a share by 10 to 60% of itself, and typically moves a centre by 0.1 eV, or by 0.3 for an early metal's d and 0.7 for a metal's p."}, "notes": ["Our DFT code projects the states on free atoms' orbitals, made orthogonal by Löwdin's method, and our own script averages over energy, so counts and shares are approximate.", "A shell's centre is the mean energy of the middle 80% of its filled states, over all its element's atoms, and its marks are the means around their 10% and 90% points. Its count includes its share of the bonds, so a formally empty shell has one too.", "Energies are from the Fermi level, and states are counted down to −12 eV, or −17 for Y 4d. A shell may have gaps between its marks, so its centre is a mean and needn't be a level. Weight in a distant band can pull a mark far out, and the centre too.", "Densities of states are of both spins, and are converged to about 5%, except beside narrow peaks and in dips. Those at the Fermi level are averaged over about 0.1 eV, so beside a steep edge they take in its tail.", "The rest of the states lies in shells that aren't named, such as most elements' outer s, or in no orbital, as between the atoms. Most metals' empty p shells aren't projected on, so their neighbours' counts and shares take in part of that weight.", "The d shell of Y is wide enough to take in part of the neighbours' states, so its weight in the filled states and at the Fermi level can be too high."], "structure": {"cell": {"a": 7.287, "c": 3.922}, "sites": [["Y", "3f", 0.4131, 0, 0], ["Mg", "3g", 0.7587, 0, 0.5], ["Ni", "1a", 0, 0, 0], ["Ni", "2d", "1/3", "2/3", 0.5]], "relaxed_in": "r²SCAN", "starting_structure": "a calculated one from the Alexandria database"}, "values": {"filled_shells": {"Y 4d": {"electrons_per_atom": 2.4, "centre_eV": -1.87, "lower_mark_eV": -3.6, "upper_mark_eV": -0.2}, "Ni 3d": {"electrons_per_atom": 9.0, "centre_eV": -1.72, "lower_mark_eV": -2.3, "upper_mark_eV": -1.2}}, "states_at_the_fermi_level_per_eV_per_atom": 0.91, "mean_states_per_eV_per_atom_in_ranges_from_the_fermi_level": {"−1.5 to 0 eV": 0.77, "−0.3 to 0 eV": 0.68, "0 to 0.3 eV": 0.89, "0 to 1.5 eV": 0.69}, "shares_at_the_fermi_level_percent": {"Y 4d": 48, "Ni 3d": 17, "the rest": 35}, "states_at_the_fermi_level_per_eV_per_atom_of_its_element": {"Y 4d": 1.32, "Ni 3d": 0.45}}, "ground_state": {"method": "r²SCAN", "program": "our DFT code", "energy_above_hull_meV_per_atom": 33, "magnetic_order": "none"}, "notes_on_the_results": {"notes": ["Within 1.5 eV of the Fermi level the density of states, per eV and atom and averaged over about 0.1 eV, is highest (3.75) at the lower end of that range. Within 1.5 eV of the Fermi level it is lowest (0.38) at −0.70 eV.", "The remaining notes are on the crystal's structure and ground state.", "The crystal lies 33 meV per atom above another structure of this formula, one built by analogy in space group Cmcm."]}, "run_times": {"this_property": ["Our DFT code, r²SCAN single point with density of states (9 atoms, 324 k-points, 2,057-point k-mesh for the density of states): 12 s on 16 vCPUs (AMD EPYC)."]}}